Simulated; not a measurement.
{"formula": "Ti4Ir2Cu3", "space_group": "P-3m1", "property": "magnetic ground state among collinear orders", "method": {"name": "r²SCAN", "program": "dft", "known_error": "On metals with no moment on V to Ni or in an f shell in our tests, it told rightly whether a magnet has a net moment or is an antiferromagnet in 4 of 7, gave moments to 7 of 18 that have no magnetic order, and made weak magnets' moments several times too large. Its competing phases and elements may have used any of our builds. Put on one zero, their energies agreed within 0.13 meV per atom in nine of ten, but about one magnetic run in fifty ended in another state."}, "notes": ["The moments are spins alone, and a site's is that within a sphere whose radius is about 0.4 of its atom's shortest bond.", "A label such as Ti1 counts that element's sites, in the structure's order.", "The values with spin–orbit coupling rest on a further run, with no atom moved and the spins started along c. All the others leave it out.", "r²SCAN can give a metal moments that are too large, or that the real one lacks, and can choose the wrong order."], "caution": "Some of these results are doubtful; see the notes after them.", "structure": {"cell": {"a": 4.284, "c": 8.172}, "sites": [["Ti", "2c", 0, 0, 0.337], ["Ti", "2d", "1/3", "2/3", 0.1129], ["Ir", "2d", "1/3", "2/3", 0.7961], ["Cu", "1a", 0, 0, 0], ["Cu", "2d", "1/3", "2/3", 0.4676]], "relaxed_in": "r²SCAN", "starting_structure": "a calculated one from the Alexandria database"}, "values": {"magnetic_order": "antiferromagnetic", "kind_of_order_is_decided_in_this_method": true, "net_moment_μB_per_formula_unit": 0.0, "site_moments_μB": {"Ti1": [0.54, -0.54], "Ti2": [0.07, -0.07]}, "with_spin_orbit": {"sizes_of_spin_moments_μB": {"Ti": {"from": 0.07, "to": 0.53}}}, "without_it_on_the_same_k_points": {"sizes_of_spin_moments_μB": {"Ti": {"from": 0.07, "to": 0.54}}}, "list_of_orders": [{"order": "the ground state's order (spins opposed in 2/3 of the Ti1–Ti1 pairs at 4.28 Å and all at 5.52 Å)", "energy_meV_per_magnetic_atom": -9.0}, {"order": "spins opposed in 2/3 of the Ti1–Ti1 pairs at 4.28 Å and none at 5.52 Å", "energy_meV_per_magnetic_atom": -7.0}, {"order": "spins opposed in none of the Ti1–Ti1 pairs at 4.28 Å and all at 5.52 Å", "energy_meV_per_magnetic_atom": -0.3}, {"order": "parallel spins", "energy_meV_per_magnetic_atom": 0}]}, "ground_state": {"method": "r²SCAN", "program": "dft", "energy_above_hull_meV_per_atom": 67}, "notes_on_the_results": {"notes": ["By their coarse meshes of k-points, the list's energies can be several meV off.", "The crystal's relaxation moved far from the starting structure.", "The crystal's relaxation began in space group C2/m with 9 atoms in the primitive cell, and ended within 0.03 Å of the higher symmetry of space group P-3m1.", "Spins are parallel out to 2.66 Å, and opposed in 2/3 of the Ti1–Ti1 pairs at 4.28 Å and in 2/3 at 5.04 Å. The spins form (−1 1 1) layers 1.1 to 2.3 Å apart, two up and two down.", "This is the lowest state found from 14 collinear starts. The list's distances and energies, per magnetic atom, are from rougher runs with fewer k-points, on the structure relaxed from parallel spins. With the two compared states relaxed and with the full k-points, this state lies 9.2 meV per magnetic atom below parallel spins. The list leaves out the state without moments, which lies at +80. The atoms that count as magnetic here are half of the Ti."]}}